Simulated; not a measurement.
{"formula": "Ba2NiWO6", "space_group": "Fm-3m", "property": "relaxed structure and ground state", "method": {"name": "PBE+U (U = 6.2 eV on Ni and 6.2 eV on W)", "program": "dft", "in_general": "The crystal is relaxed with density functional theory in a plane-wave PAW code, using PBE+U, with spin. That is PBE, a GGA functional, with Dudarev's U of 2.4 eV on V, 2.8 eV on Cr, 3.9 eV on Mn, 3.5 eV on Fe, 3.32 eV on Co, 6.2 eV on Ni, 4.38 eV on Mo and 6.2 eV on W. DFT starts from a learned potential's guess (PET-MAD or PET-OMat) where that lies near the starting structure, and from the starting structure too where the guess goes far. A few collinear magnetic orders are tried wherever a moment survives, and the relaxation keeps the starting symmetry unless such an order, or an order of the orbitals, lowers it. All this is at 0 K, for perfectly ordered crystals, without zero-point energy, spin–orbit coupling or long-range dispersion forces. Each U acts on the metal's d orbitals, made orthogonal to its neighbours' orbitals. The values are those that Wang et al. use (2021, Sci. Rep. 11, 15496), but we refitted V's, Cr's and Fe's to measured enthalpies, since theirs act on other orbitals and are too strong on these. With a U the d electrons can settle in several states. So where a magnetic ion's electrons have a choice of orbitals, or a magnet has little or no gap, the DFT code searches for the lowest state within the cell. Where its orbitals have less symmetry than the crystal, the atoms are free to follow.", "caveats": ["The reference energies of O₂, F₂, Cl₂ and each metal with a U, and most values of U, were fitted to measured formation enthalpies, which may have included this crystal's."]}, "structure": {"cell": {"a": 8.169}, "sites": [["Ba", "8c", 0.25, 0.25, 0.25], ["Ni", "4a", 0, 0, 0], ["W", "4b", 0.5, 0.5, 0.5], ["O", "24e", 0.2623, 0, 0]], "relaxed_in": "PBE+U (U = 6.2 eV on Ni and 6.2 eV on W)", "starting_structure": "a measured one from the Crystallography Open Database", "before_relaxation": {"space_group": "Fm-3m", "cell": {"a": 8.064}, "sites": [["Ba", "8c", 0.25, 0.25, 0.25], ["Ni", "4a", 0, 0, 0], ["W", "4b", 0.5, 0.5, 0.5], ["O", "24e", 0.253, 0, 0]]}}, "values": {"volume_Å3_per_atom": 13.63, "density_g_per_cm3": 7.47, "formation_energy_eV_per_atom": -2.531, "band_gap_eV": 3.27, "least_direct_gap_eV": 3.32, "magnetic_order": "antiferromagnetic", "net_spin_moment_μB_per_formula_unit": 0.0, "largest_atomic_spin_moment_μB": 1.75}, "measured": ["Measured at an unlisted temperature: a = 8.064 Å (Nomura and Kawakubo, Journal of the Physical Society of Japan 17, 1771, 1962; COD 1541639). The relaxed volume is 4.0% larger. In the measured cell, the relaxed fractional coordinates put every atom within 0.08 Å of its measured place. One Ni atom's 6 nearest O in the measured crystal lie at a mean of 2.04 Å, and in the relaxed one the same atoms lie at a mean of 2.14 Å. One W atom's 6 nearest O in the measured crystal lie at a mean of 1.99 Å, and in the relaxed one the same atoms lie at a mean of 1.94 Å. Either the calculation or the measurement may be at fault, since published coordinates are often much less sure than the cell."], "notes_on_the_results": {"notes": ["Relaxed Ba₂NiWO₆: space group Fm-3m, 10 atoms in the primitive cell, 13.63 Å³ per atom, 7.47 g/cm³", "Neighbours: Ba has 12 O at 2.89 Å [BaO₁₂ cuboctahedron]. Ni has 6 O at 2.14 Å [NiO₆ octahedron]. W has 6 O at 1.94 Å [WO₆ octahedron]. O has 1 W at 1.94 Å, 1 Ni at 2.14 Å (W–O–Ni 180°) and 4 Ba at 2.89 Å. The shortest Ba–Ni distance is 3.54 Å and Ba–W 3.54 Å.", "Formation energy: −2.531 eV per atom, from bcc Ba (space group Im-3m), Ni's fitted energy, W's fitted energy and O₂'s fitted energy.", "Magnetism: antiferromagnetic, with no net moment. Spins are opposed in half of the Ni–Ni pairs at 5.78 Å and in all at 8.17 Å. The spins form alternating (111) layers, 4.7 Å apart. The moments within atomic spheres, whose radii are about 0.4 of each atom's shortest bond and so grow with it, are Ni ±1.75 μB.", "This is the lowest state found from four collinear starts. On the structure relaxed from parallel spins, rougher runs with fewer k-points give the states these energies in meV per Ni, by the share of Ni–Ni pairs that are opposed: this order (half at 5.78 Å), −8.2; parallel, 0; 2/3 at 5.78 Å, 0.0; no moments, +2933. With the full k-points, and relaxed only where that promised a gain, this state lies 8.3 meV per Ni below parallel spins. Relaxing this order promised next to no gain, so its structure is the one to which the parallel start relaxed. In the list, the state at +2933 is a metal.", "Occupations of the d shells' natural orbitals, out of 1 for each spin, with U = 6.2 eV on Ni and 6.2 eV on W: Ni, majority 1.00 × 5 and minority 1.00 × 3, 0.12 × 2; W, 0.39 × 2, 0.36 × 3 in both spins.", "Band gap (PBE+U): 3.27 eV, indirect. The least direct gap is 3.32 eV. That is in the zone of the magnetic cell, which is twice as large as the crystal's primitive cell and folds its bands."]}, "run_times": {"this_calculation": ["PBE+U single point, 6 runs (spin-polarised): from 9 s (10 atoms, 4×4×4 k-mesh, light settings) to 13 s (10 atoms, 8×8×8 k-mesh) on 4 vCPUs (Intel Xeon), summing to 66 s.", "PBE+U single point (20 atoms, 256 k-points, spin-polarised): 10 s on 16 vCPUs (AMD EPYC).", "PBE+U relaxation (10 atoms, 4×4×4 k-mesh, spin-polarised, 5 steps): 6 s on 4 vCPUs (AMD EPYC).", "PBE+U single point (10 atoms, 4×4×4 k-mesh, light settings): 4 s on 4 vCPUs (AMD EPYC).", "PBE+U single point with band energies, 2 runs (20 atoms, 256 k-points, spin-polarised): 14 s (bands at 39 k-points) and 19 s (bands at 30 k-points) on 16 vCPUs (AMD EPYC).", "Together these used 17 vCPU-minutes."]}}